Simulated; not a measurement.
{"formula": "Cu2ZnGeSe4", "space_group": "I-4", "property": "surface energy and band edges", "of": {"face": "(1 0 2)", "terminations": ["Cu2ZnGeSe4, with Cu2ZnGeSe4 at 1.97 Å beneath it as cut", "Cu2ZnGeSe4, with Cu2ZnGeSe4 at 1.97 Å beneath it as cut"]}, "method": {"name": "r²SCAN on a slab, with HSE06 for the band edges that are marked so", "program": "dft", "known_error": "In our tests on ten faces, ionisation energies were on average 0.4 eV off in HSE06 and 0.8 in r²SCAN, and up to 1.1 and 1.7 too low (MgO), and seven faces' affinities 0.3 and 0.4 eV off on average, and up to 0.9 and 1.2; the surface energy is untested."}, "notes": ["The band edges given are the crystal's own.", "Broken Ge–Se bonds may be left dangling, and a face that rebonds can have a far lower energy and other band edges.", "The surface stress is rough: in our test on one face of a metal, it went from 0.8 to 1.9 N/m with the mesh and the thickness.", "The cut breaks 4.5 Cu–Se (2.39 to 2.42 Å), 2.3 Ge–Se (2.41 Å) and 2.3 Zn–Se (2.45 Å) bonds per nm², for the two new faces together.", "The slab's two sides end in the same planes, but their atoms may lie differently, so its energy and stress are their means, and any pair of numbers has one for each.", "The slab is bare and stoichiometric. A learned potential (PET-OMat) chose its cut and starting positions, from which r²SCAN relaxed it, with its middle held. A reconstruction may have been missed.", "The remaining notes are on the crystal's structure and ground state.", "r²SCAN puts Cu's and Ag's filled d levels too high, so such a compound's gap is typically 0.6 to 1.1 eV too narrow, and can close."], "caution": "Some of these results are doubtful; see the notes after them.", "values": {"mean_surface_energy_J_per_m2": 0.51, "ionisation_energy_eV": [5.3, 5.48], "electron_affinity_eV": [4.99, 5.17], "ionisation_energy_hse06_eV": [5.67, 5.94], "electron_affinity_hse06_eV": [4.61, 4.88], "work_function_eV": [5.33, 5.51], "mean_tensile_surface_stress_averaged_over_directions_N_per_m": 0.5, "outer_atoms_move_out_from_slab_middle_A": [{"Se": {"least": -0.01, "greatest": 0.16}, "Zn": -0.57, "Ge": 0.09, "Cu": -0.51}, {"Se": {"least": 0.04, "greatest": 0.32}, "Cu": -0.54, "Zn": -0.45, "Ge": 0.08}]}, "structure": {"cell": {"a": 5.599, "c": 11.109}, "sites": [["Cu", "2a", 0, 0, 0], ["Cu", "2c", 0, 0.5, 0.25], ["Zn", "2b", 0, 0, 0.5], ["Ge", "2d", 0, 0.5, 0.75], ["Se", "8g", 0.2462, 0.2452, 0.1256]], "relaxed_in": "r²SCAN", "starting_structure": "a calculated one from the Open Quantum Materials Database", "slab": {"atoms": 72, "thickness_A": 17.7, "surface_cell": {"a": 5.6, "b": 15.77, "gamma": 90.0}}}, "ground_state": {"method": "r²SCAN", "program": "dft", "energy_above_hull_meV_per_atom": 3, "magnetic_order": "none"}, "notes_on_the_results": {"notes": ["The slab has no gap, because its faces have states of their own or charge passes between them. Moments or a larger reconstruction could open a gap and lower the energy.", "HSE06 was run on a mesh that is coarse for a slab with no gap, so its band edges are less sure."]}, "run_times": {"this_property": ["The learned potential PET-OMat, first guess at the structure, which DFT may not use (8 atoms): 9 s on 4 vCPUs (AMD EPYC).", "The learned potential PET-OMat, screening and relaxations of candidate slabs, 5 runs (at most 128 atoms): from 41 s (1 face) to 2.6 min (14 faces) on 16 vCPUs, summing to 6.5 min.", "r²SCAN single point, 27 runs: from 13 s (8 atoms, 255 k-points) to 6.5 min (64 atoms, 40 k-points, cell with vacuum) on 16 vCPUs, summing to 56 min.", "r²SCAN single point, 5 runs: from 30 s (8 atoms, 225 k-points) to 48 s (8 atoms, 220 k-points) on 4 vCPUs (AMD EPYC), summing to 3.4 min.", "r²SCAN relaxation in a fixed cell, 6 runs (cell with vacuum): from 53 s (24 atoms, 16 k-points, 6 steps) to 3.5 min (72 atoms, 21 k-points, 5 steps) on 16 vCPUs (AMD EPYC), summing to 12 min.", "HSE06 single point with band energies (8 atoms, 5×5×5 k-mesh, bands at 1 k-point): 38 s on 16 vCPUs (AMD EPYC).", "r²SCAN single point with band energies, 2 runs (8 atoms, bands at 1 k-point): 13 s (5×5×5 k-mesh) and 14 s (128 k-points) on 4 vCPUs (AMD EPYC).", "HSE06 single point, 2 runs (cell with vacuum): 90 s (24 atoms, 9 k-points) and 14 min (48 atoms, 8 k-points) on 16 vCPUs (AMD EPYC).", "Together these used 24 vCPU-hours.", "These runs were for 7 cuts of its faces together."]}}